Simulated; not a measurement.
{"formula": "In2Se", "space_group": "P-3m1", "property": "plasma frequency and Fermi velocity", "method": {"name": "r²SCAN+rVV10", "program": "The DFT code and BoltzTraP2 26.3.1", "known_error": "In our tests on 28 metals, its plasma frequencies missed the measured ones by 13% in the median and were mostly too high, most of all in the magnets Fe and FeSn, at 1.7 and 2.6 times the measured."}, "notes": ["BoltzTraP2 interpolated the bands from 315 irreducible k-points. The sums over the Fermi surface are at 300 K, without spin–orbit coupling. The plasma frequency is Drude's, unscreened. All electrons are taken to have one mean free path λ, which isn't calculated. Correlations that make electrons heavier are left out."], "structure": {"cell": {"a": 4.099, "c": 5.496}, "sites": [["In", "2d", "1/3", "2/3", 0.3137], ["Se", "1a", 0, 0, 0]], "relaxed_in": "r²SCAN+rVV10", "starting_structure": "a calculated one from the Alexandria database"}, "values": {"plasma_frequency_eV": 5.08, "rms_fermi_velocity_1e5_m_per_s": 9.58, "resistivity_times_mean_free_path_1e-16_ohm_m2": 19.0, "lowest_plasma_frequency_eV": 4.78, "highest_plasma_frequency_eV": 5.65, "resistivity_times_mean_free_path_along_best_axis_1e-16_ohm_m2": 15.3, "resistivity_times_mean_free_path_along_worst_axis_1e-16_ohm_m2": 21.7}, "ground_state": {"method": "r²SCAN+rVV10", "program": "dft", "energy_above_hull_meV_per_atom": 49, "magnetic_order": "none"}, "notes_on_the_results": {"notes": ["The plasma frequency is 4.78 eV in the ab plane and 5.65 along c, with a root mean square of 5.08. On their own k-mesh, these sums have 0.29 states per eV and atom at the Fermi level.", "The resistivity times λ is 21.7 × 10⁻¹⁶ Ω m² in the ab plane and 15.3 along c, with a harmonic mean of 19.0."]}, "run_times": {"this_property": ["r²SCAN+rVV10 single point with band energies, 3 runs (3 atoms, 700 k-points): from 8 s (bands at 101 k-points) to 12 s (bands at 320 k-points) on 4 vCPUs (AMD EPYC), summing to 32 s.", "BoltzTraP2, band interpolation and Boltzmann transport, 2 runs (3 atoms): 8 s (3 bands, 315 irreducible k-points) and 10 s (4 bands, 101 irreducible k-points) on 4 vCPUs (Intel Xeon).", "Together these used 3.3 vCPU-minutes."]}}